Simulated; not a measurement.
{"formula": "Ba2IrPt3Ge4", "space_group": "P-4m2", "property": "electric field gradients and quadrupole couplings", "method": {"name": "r²SCAN", "program": "dft", "known_error": "In our tests on 74 crystals, none a known magnet or with a U, 83 quadrupole couplings lay typically 10% from the measured ones, but small ones can be far off, and in four salts with nearly degenerate d orbitals Fe's Mössbauer splittings were mostly 1.6 to 3 times too large."}, "notes": ["Spin–orbit coupling is left out, which can move the gradients at and beside Ir and Pt. In our tests it moved some heavy elements' by next to nothing, and Bi's in Bi₂Se₃ by over half.", "The gradients are those of the magnetic state, whose order, uneven filling of the orbitals or slight distortion can give a site a gradient or an asymmetry that the structure's symmetry forbids."], "caution": "Some of these results are doubtful; see the notes after them.", "values": {"sites": null}, "structure": {"cell": {"a": 4.415, "c": 10.602}, "sites": [["Ba", "2g", 0, 0.5, 0.2549], ["Ir", "1a", 0, 0, 0], ["Pt", "1b", 0.5, 0.5, 0], ["Pt", "2g", 0, 0.5, 0.6188], ["Ge", "1c", 0.5, 0.5, 0.5], ["Ge", "1d", 0, 0, 0.5], ["Ge", "2g", 0, 0.5, 0.8795]], "relaxed_in": "r²SCAN", "starting_structure": "a calculated one from the Alexandria database"}, "ground_state": {"method": "r²SCAN", "program": "dft", "energy_above_hull_meV_per_atom": 71, "magnetic_order": "antiferromagnetic", "kind_of_order_is_decided_in_this_method": false}, "notes_on_the_results": {"notes": ["The gradients are for atoms at rest. Vzz is the tensor's principal value of largest size, in 10²¹ V/m², and η its asymmetry. C_Q is the size of eQVzz/h, for ¹⁹¹Ir, which has spin 3/2 and Q = +816 mb (Stone, IAEA, INDC(NDS)-0833, 2021). A site's number counts its element's sites in the structure's order. None is given as a value, since a gradient at Ir didn't settle.", "The gradient at Ir didn't settle, since its Vzz of about +1.45 changes by 0.60 on a coarser mesh of k-points.", "Vzz at other sites: Ba −0.40, Pt1 +14.0, Pt2 +1.19, Ge1 −9.23, Ge2 −8.94, Ge3 +2.65.", "At another element's site that isn't called unsure, a coarser mesh of k-points may change the gradient by up to a quarter, or by 0.04 × 10²¹ V/m² where it is small.", "The remaining notes are on the crystal's structure and ground state.", "The magnetic order is undecided, since the lowest states are too close to rank with confidence. Only some starts reach its moments, and DFT often gives such a metal moments that the real one lacks, so this one's may not be real.", "Spin–orbit coupling takes the ground state's largest spin moment from 0.23 to 0.16 μB."]}, "run_times": {"this_property": ["r²SCAN single point with electric field gradients, 2 runs (20 atoms, spin-polarised, 800 eV cutoff): 2.6 min (243 k-points) and 8.3 min (512 k-points) on 16 vCPUs (AMD EPYC)."]}}